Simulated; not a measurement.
{"formula": "Pd6AgZn5", "space_group": "Immm", "property": "optical response and colour of a metal", "method": {"name": "r²SCAN", "program": "dft", "known_error": "In our tests on 21 metals, its reflectance near 633 nm missed the measured one by 4 percentage points in the median, but by 19 to 28 in copper, TiN and AuAl₂, and in an earlier test by 38 in VN."}, "notes": ["The spectrum is that of independent particles, without local fields or spin–orbit coupling. The free electrons' damping isn't calculated, but taken as 0.1 eV. The transitions between bands are smeared by 0.1 eV, and their lifetimes, which would smooth peaks and dips, are left out.", "A reflectance is a flat surface's at normal incidence, and the colour is that of its mirror reflection in daylight. They and ε are means over polarisations. The film is free-standing and has that mean ε, and the sunlight is AM1.5G. The sphere is far smaller than the wavelength, and a value for a range is a mean over photon energy.", "The lowest plasmon is taken as the first energy at which ε₁ rises through zero with an ε₂ under 2, or under 5 if that zero is sharp."], "values": {"unscreened_plasma_energy_of_free_electrons_eV": 6.53, "least_unscreened_plasma_energy_over_polarisations_eV": 5.57, "polarisation_of_plasmon_and_onset": "along b", "lowest_plasmon_eV": null, "interband_onset_eV": null, "reflectance_percent": {"450 nm": 51, "550 nm": 56, "633 nm": 61, "650 nm": 62}, "permittivity_at_633_nm": {"ε1": -6.1, "ε2": 13}, "interband_ε2": {"0.5 eV": 32, "0.75 eV": 16, "1 eV": 16, "1.25 eV": 14, "1.5 eV": 13, "2 eV": 12, "3 eV": 9.5, "5 eV": 5.5}, "plasmonic_quality_−ε1/ε2_at_633_nm": 0.49, "colour_CIELAB": {"L*": 80, "a*": 3, "b*": 5, "C*": 6}, "sunlight_absorbed_by_an_opaque_piece_percent": 33, "daylight_through_a_10_nm_film_percent": 34, "width_of_hyperbolic_range_eV": 0.0, "absorption_of_a_small_sphere_in_water_um2_per_um3": {"400 to 700 nm": 23, "700 to 1350 nm": 5.2}, "mean_interband_ε2_from_800_to_2500_nm": 16}, "structure": {"cell": {"a": 4.134, "b": 6.739, "c": 12.303}, "sites": [["Pd", "4g", 0, 0.2712, 0], ["Pd", "8l", 0, 0.2366, 0.3293], ["Ag", "2b", 0, 0.5, 0.5], ["Zn", "2c", 0.5, 0.5, 0], ["Zn", "4i", 0, 0, 0.1581], ["Zn", "4j", 0.5, 0, 0.3278]], "relaxed_in": "r²SCAN", "starting_structure": "a calculated one from the Alexandria database"}, "ground_state": {"method": "r²SCAN", "program": "dft", "energy_above_hull_meV_per_atom": 6, "magnetic_order": "none"}, "notes_on_the_results": {"notes": ["The free electrons' plasma energy is 6.53 eV (5.6 along a, 7.9 along b and 6.0 along c). The plasmon is given for light polarised along b, where the crystal conducts best. That polarisation's ε₁ first rises through zero at 6.75 eV, but with an ε₂ of 3.5 that is too damped to count as a plasmon. With such a loss a zero counts only if its width is under a fifth of its energy, and this one's width is more than that energy. That polarisation has no plasmon up to 24 eV.", "For light polarised along b, the ε₂ of the transitions between bands is already over 1 at 0.3 eV, the lowest energy that is looked at, so no onset is given.", "At 633 nm, by axis, ε is −4.2 + 15i along a, −10 + 7.4i along b and −3.7 + 16i along c. Depending on the polarisation, it reflects 55% along a, 73% along b and 55% along c, a contrast of 18 points.", "The absorption of a small sphere of it in water has no strong, clear peak between 0.5 and 5 eV, but rises to 75 μm² per μm³ by 5 eV. The sphere's plasmon needs ε₁ near −3.5 and a small ε₂.", "From 4.36 eV to 4.87 eV, ε₁ is negative for one polarisation and positive for another, and that is the widest of several such stretches. But to count as hyperbolic it has to be larger in size than ε₂ in both, and no such range is 0.05 eV wide. Within that stretch it comes nearest at 4.56 eV, where ε is 0.29 + 6.2i along a, −0.94 + 6.4i along b and 0.17 + 6.0i along c."]}, "run_times": {"this_property": ["r²SCAN single point with independent-particle optics (12 atoms, 432 k-points, 178 bands, k·p interpolation between the k-points): 4.0 min on 4 vCPUs (AMD EPYC)."]}}